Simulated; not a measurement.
{"material": "amorphous Si₅₉N₄₁ at 2.426 g/cm³", "family": "covalent amorphous films", "design": {"base": "Si", "second": "N", "second_percent": 41, "third": null, "third_percent": 0, "fourth": null, "fourth_percent": 0, "packing": 88}, "nominal_atomic_percent": {"N": 41.0, "Si": 59.0}, "method": "One cell of this glass, which learned potentials quenched from the melt and DFT then relaxed. One cell's values scatter about the glass's. Springs hindered gas molecules from forming while it was hot, and where there is Si they also hinder any O from bonding to C or H. The density is an input. So fast a quench leaves far more dangling bonds than a real film has, and the composition may really crystallise or unmix. VASP then calculated the cells in r²SCAN+rVV10 at one k-point, without spin. A cell counts as relaxed if no force is over 0.15 eV/Å. A learned potential proposes how the ions follow a strain or a field, and directions in which it slides are pinned. That can leave one cell's modulus a fifth too high. The moduli are Voigt's averages, an upper bound. Neighbours are counted within 0.4 Å of the sum of their covalent radii but not across four-membered rings, and their means are over the atoms other than hydrogen. The mean bond length averages each kind of bond's median, and leaves out bonds to hydrogen. The formation energy is from the elements' crystals and molecules, whose runs had their own cutoff and k-meshes, with no correction. The electrons' responses are plain r²SCAN's. The spectrum is of independent electrons on a finer mesh, with the empty bands raised by HSE06's shift. The index is at 633 nm, from ε∞ in a finite field, with that spectrum's dispersion. A defect's absorption can pull a cell's index below √ε∞.", "check_against_measurements": {"summary": "Against measurements on deposited films, at their measured densities, this method's mean error, and its root-mean-square error in a change, were: Young's modulus 15% high and 31% (9 cases, and 4 with no value); index 31% high and 76% (10 cases, and 7 with no value); dielectric constant κ 4% low and 23% (13 cases, and 1 with no value). Over amorphous materials of all sorts, they were 1% high and 2% for 50 bond lengths, and 1% high and 13% for 53 coordination numbers. The index did no better than predicting no change. No formation energy or thermal conductivity was compared.", "properties": {"Young's modulus": {"bar": "missed, with an error in a change of 31%, against a bar of 22% and 143% for predicting no change", "least_change_taken_as_resolved": "37%"}, "dielectric constant κ": {"bar": "missed, with an error in a change of 23%, against a bar of 15% and 40% for predicting no change", "least_change_taken_as_resolved": "27%"}, "mean bond length": {"bar": "missed, with an error in a change of 2.7% among films, against a bar of 2% and 22% for predicting no change", "least_change_taken_as_resolved": "4%"}, "mean coordination number": {"bar": "missed, with an error in a change of 13% (15% among films), against a bar of 10% and 69% for predicting no change", "least_change_taken_as_resolved": "17%"}}, "failed": {"refractive index": "an error in a change of 76%, against a bar of 3.5% and 18% for predicting no change"}}, "atoms_in_the_cell": {"N": 40, "Si": 58}, "density_g_per_cm3": 2.426, "youngs_modulus_gpa": 154.901, "mean_coordination": 3.49, "mean_bond_length_angstrom": 1.956, "formation_energy_ev_per_atom": -0.588, "pressure_gpa": -6.591, "bulk_modulus_gpa": 88.861, "shear_modulus_gpa": 64.037, "hse06_gap_between_levels_at_gamma_ev": 0.53, "failures": ["It gave no response to a field. Its ε∞ was very uneven or far too large, as a level in the gap can make it, and is left out."], "structure_from_the_learned_potential": {"cubic_cell_side_angstrom": 11.443, "positions_angstrom": {"N": [[7.239, 1.853, 7.618], [7.13, 2.813, 1.862], [8.919, 4.671, 2.737], [10.52, 4.745, 0.223], [11.282, 11.419, 3.977], [5.261, 9.864, 11.001], [10.989, 6.633, 2.346], [4.75, 10.488, 3.353], [11.225, 10.569, 6.471], [8.613, 10.741, 3.976], [8.535, 7.401, 3.387], [7.964, 4.382, 11.044], [0.212, 3.837, 2.585], [5.37, 8.188, 2.096], [6.454, 0.473, 5.155], [6.863, 11.165, 9.617], [6.613, 8.389, 8.546], [0.102, 6.86, 9.956], [7.572, 3.146, 4.899], [9.466, 8.752, 8.895], [4.363, 7.158, 0.146], [10.254, 10.863, 11.048], [8.459, 1.76, 10.364], [1.999, 9.486, 4.185], [3.001, 9.5, 1.362], [9.207, 1.067, 5.821], [9.576, 2.012, 3.242], [10.907, 8.533, 4.521], [8.187, 10.158, 6.712], [8.187, 0.158, 1.334], [7.099, 5.879, 4.655], [2.357, 0.441, 2.855], [9.688, 3.961, 9.133], [9.483, 0.134, 8.482], [9.827, 9.325, 1.939], [9.297, 4.836, 6.441], [10.175, 2.199, 0.569], [8.453, 7.506, 6.471], [6.466, 5.6, 1.783], [6.644, 8.921, 4.73]], "Si": [[0.908, 3.706, 6.278], [0.319, 10.011, 4.818], [2.902, 6.03, 3.002], [0.741, 10.421, 7.969], [10.268, 10.318, 9.395], [4.064, 10.101, 7.764], [1.595, 7.868, 9.836], [5.75, 0.168, 10.967], [8.303, 10.2, 2.353], [0.64, 0.394, 2.486], [6.718, 4.144, 0.765], [10.18, 3.764, 7.501], [8.38, 5.203, 9.538], [10.121, 7.985, 3.036], [5.375, 0.662, 3.714], [6.688, 1.108, 1.623], [0.478, 5.545, 11.076], [3.854, 8.107, 6.594], [4.339, 1.65, 9.764], [4.989, 6.546, 1.693], [5.726, 2.743, 8.08], [8.139, 8.727, 7.701], [7.978, 0.907, 8.964], [7.598, 4.675, 5.81], [9.836, 6.463, 6.798], [3.05, 10.29, 2.955], [4.331, 3.492, 6.278], [1.157, 6.763, 1.56], [11.073, 10.156, 1.001], [10.919, 2.312, 2.119], [9.699, 0.62, 4.214], [4.488, 8.821, 0.698], [1.692, 8.353, 7.565], [5.37, 7.085, 8.216], [2.696, 0.505, 8.199], [4.373, 3.517, 11.16], [10.476, 5.016, 1.964], [10.008, 7.051, 9.118], [9.248, 0.792, 0.102], [8.268, 3.118, 3.217], [2.607, 4.65, 10.064], [6.084, 9.335, 3.092], [2.473, 1.91, 6.315], [3.037, 1.721, 3.902], [7.674, 7.516, 4.916], [7.732, 5.892, 3.006], [7.416, 10.417, 5.2], [1.627, 3.928, 3.658], [9.62, 11.182, 6.836], [3.708, 6.739, 10.031], [6.55, 4.996, 7.958], [2.669, 4.224, 7.685], [7.55, 1.683, 5.891], [9.435, 3.328, 10.87], [5.859, 9.771, 9.309], [2.437, 7.778, 4.65], [1.522, 8.862, 0.576], [0.286, 7.367, 5.643]]}}, "structure_relaxed_by_dft": {"cubic_cell_side_angstrom": 11.443, "positions_angstrom": {"N": [[7.229, 1.858, 7.611], [7.139, 2.81, 1.851], [8.923, 4.671, 2.75], [10.516, 4.741, 0.232], [11.282, 11.417, 3.97], [5.253, 9.868, 10.983], [10.989, 6.643, 2.358], [4.762, 10.48, 3.335], [11.242, 10.583, 6.479], [8.603, 10.755, 3.965], [8.536, 7.402, 3.393], [7.952, 4.383, 11.032], [0.199, 3.836, 2.593], [5.373, 8.173, 2.092], [6.451, 0.468, 5.158], [6.853, 11.179, 9.609], [6.624, 8.383, 8.538], [0.102, 6.851, 9.968], [7.572, 3.139, 4.897], [9.485, 8.759, 8.892], [4.383, 7.146, 0.135], [10.244, 10.862, 11.046], [8.46, 1.774, 10.355], [2.001, 9.472, 4.171], [3.012, 9.481, 1.35], [9.202, 1.067, 5.825], [9.576, 2.008, 3.24], [10.909, 8.541, 4.525], [8.203, 10.148, 6.704], [8.174, 0.156, 1.319], [7.11, 5.877, 4.668], [2.354, 0.415, 2.82], [9.691, 3.981, 9.124], [9.471, 0.141, 8.481], [9.824, 9.326, 1.935], [9.314, 4.837, 6.406], [10.172, 2.204, 0.571], [8.469, 7.503, 6.476], [6.467, 5.595, 1.791], [6.645, 8.914, 4.731]], "Si": [[0.928, 3.636, 6.306], [0.328, 10.022, 4.817], [2.89, 6.035, 2.981], [0.76, 10.437, 7.979], [10.267, 10.333, 9.39], [4.124, 10.153, 7.703], [1.606, 7.831, 9.825], [5.729, 0.188, 10.953], [8.305, 10.2, 2.351], [0.638, 0.38, 2.469], [6.67, 4.135, 0.746], [10.221, 3.839, 7.507], [8.379, 5.216, 9.543], [10.119, 7.992, 3.038], [5.378, 0.657, 3.714], [6.684, 1.114, 1.624], [0.491, 5.513, 11.075], [3.854, 8.144, 6.596], [4.355, 1.716, 9.772], [4.987, 6.53, 1.692], [5.724, 2.774, 8.07], [8.155, 8.723, 7.699], [7.968, 0.924, 8.957], [7.607, 4.661, 5.805], [9.852, 6.467, 6.797], [3.059, 10.269, 2.938], [4.273, 3.48, 6.321], [1.146, 6.754, 1.547], [11.072, 10.153, 0.992], [10.919, 2.309, 2.123], [9.701, 0.624, 4.221], [4.501, 8.809, 0.687], [1.66, 8.331, 7.547], [5.367, 7.084, 8.198], [2.722, 0.534, 8.194], [4.18, 3.428, 11.432], [10.471, 5.027, 1.975], [10.022, 7.056, 9.13], [9.241, 0.798, 0.098], [8.263, 3.116, 3.21], [2.595, 4.653, 10.099], [6.083, 9.319, 3.09], [2.495, 1.858, 6.248], [3.014, 1.68, 3.893], [7.678, 7.514, 4.925], [7.729, 5.888, 3.007], [7.421, 10.415, 5.198], [1.607, 3.915, 3.677], [9.621, 11.188, 6.837], [3.727, 6.727, 10.015], [6.568, 4.999, 7.965], [2.669, 4.328, 7.749], [7.541, 1.68, 5.892], [9.434, 3.341, 10.882], [5.873, 9.767, 9.307], [2.452, 7.771, 4.633], [1.534, 8.848, 0.577], [0.295, 7.376, 5.63]]}}, "run_times": ["melt and quenches on learned NEPs in LAMMPS, and an anneal on PET-MAD-S 1.6, 6 runs (98 to 102 atoms): 4,215 to 4,515 s each on 4 vCPUs (AMD EPYC).", "r²SCAN+rVV10 relaxation in VASP, 6 runs (98 to 102 atoms): 617 to 1,578 s each on 16 vCPUs (AMD EPYC).", "r²SCAN response to a field in VASP, 4 runs (98 to 102 atoms): 1,292 to 3,558 s each on 16 vCPUs (AMD EPYC).", "r²SCAN response to a field in VASP (again, by damped steps, as the Born charges had missed their sum rule), 3 runs (98 to 102 atoms): 4,679 to 12,824 s each on 16 vCPUs (AMD EPYC, Intel Xeon).", "r²SCAN+rVV10 force constants in VASP, 4 runs (98 to 102 atoms): 575 to 1,578 s each on 16 vCPUs (AMD EPYC, Intel Xeon).", "r²SCAN+rVV10 elastic constants in VASP, 6 runs (98 to 102 atoms): 878 to 1,919 s each on 16 vCPUs (AMD EPYC, Intel Xeon).", "HSE06 levels in VASP, 4 runs (98 to 102 atoms): 87 to 194 s each on 16 vCPUs (AMD EPYC, Intel Xeon).", "r²SCAN optical spectrum in VASP, 4 runs (98 to 102 atoms): 444 to 1,291 s each on 16 vCPUs (AMD EPYC)."]}